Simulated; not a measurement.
{"formula": "Ga(IO3)3", "space_group": "P6_3", "property": "point defect", "of": {"defect": "interstitial H"}, "method": {"name": "HSE06 supercell at one k-point, with the atoms held where r²SCAN left them after a search in PBEsol, and corrected for its size", "program": "VASP 6.6.1, with our DFT code for the band gap and the permittivities, and pydefect 0.10.1 for the correction"}, "notes": ["Charges from +1 to −1 were calculated, in a supercell of 78 atoms whose images lie 10.6 Å apart. There, at one mean-value k-point, away from Γ, VASP relaxed eleven defect structures with PBEsol, and then, with r²SCAN, the best at each charge that the defect held. A relaxation stops, often at its first step in the second functional, once it is predicted to gain under 4 meV more in the first or 8 meV in the second, and that gain is counted. One that runs out of steps may have up to 50 meV left. The size correction (after Kumagai and Oba) uses a static permittivity of 6.7 to 8.8 by axis.", "Only its likeliest places were calculated, so a lower one may have been missed. Only the nearest neighbours are listed, so longer bonds may be left out.", "The remaining notes are on the crystal's structure and ground state.", "The gap in r²SCAN is typically 20 to 30% too narrow, by our tests."], "caution": "Some of these results are doubtful; see the notes after them.", "values": {"host_band_gap_eV": 4.91, "stable_charges": [1, -1], "transition_levels": [{"charges": "+1/-1", "above_valence_band_eV": 3.26, "below_conduction_band_eV": 1.64}]}, "structure": {"cell": {"a": 9.128, "c": 5.308}, "sites": [["Ga", "2b", "1/3", "2/3", 0], ["I", "6c", 0.0226, 0.3364, 0.642], ["O", "6c", 0.0482, 0.2207, 0.8928], ["O", "6c", 0.127, 0.5498, 0.7894], ["O", "6c", 0.1915, 0.7128, 0.2283]], "relaxed_in": "r²SCAN", "starting_structure": "a measured one from the Crystallography Open Database"}, "ground_state": {"method": "r²SCAN", "program": "our DFT code", "energy_above_hull_meV_per_atom": 0, "magnetic_order": "none"}, "notes_on_the_results": {"notes": ["VASP then ran HSE06 on four of the defect's structures and on the perfect cell, with the atoms held. Those are the states that were stable in r²SCAN or might become so, and the hybrid hasn't tested any other charge. The valence-band top is the perfect cell's highest level, moved by r²SCAN's step from its k-point to the true top, and the gap of 4.9 eV is HSE06's by our DFT code. These values leave out spin–orbit coupling, which narrows the ground state's gap by 0.06 eV.", "As the Fermi level rises through the gap, the defect's charge goes from +1 to −1. (+1/−1) lies 3.26 eV above the valence-band top and 1.64 eV below the conduction-band bottom. It takes more than one electron at once (negative U), and there the charge 0 lies 0.19 eV higher.", "Counting from the valence-band top, the study from r²SCAN's energies, in the same gap, has (+1/−1) at 3.25 eV.", "At a charge of +1, it has 1 O at 1.00 Å. At a charge of −1, it has 1 O at 0.98 Å, and one I atom has moved 0.9 Å towards it.", "At a charge of −1, HSE06 leaves a force of 1.1 eV/Å, net of any in the perfect cell, on an atom, so that state might gain up to some tenths of an eV by relaxing.", "In r²SCAN the lowest state at a charge of −1 came from the proton's own structure, and lies 0.92 eV below the best from the other starting structures. From +1 to that state the H stays bonded to O, and one I–O bond lengthens from 1.88 to 3.08 Å.", "HSE06 often makes so wide a gap too narrow, by a few tenths of an eV or, in the widest, by over 2 eV, so levels may lie further from one edge or both than is given, and one just inside the true gap may be missed."], "on_the_method": {"known_error": "This sort of defect wasn't checked systematically, but donors' levels deeper than 0.1 eV were 0.3 eV from measured ones on average, and anion vacancies' 0.5 eV."}}, "run_times": {"this_property": ["Our DFT code, r²SCAN single point (26 atoms, 45 k-points): 16 s on 4 vCPUs (AMD EPYC).", "Our DFT code, HSE06 single point with band energies (26 atoms, 16 k-points, bands at 2 k-points): 63 s on 16 vCPUs (AMD EPYC).", "Our DFT code, r²SCAN single point with band energies (26 atoms, 96 k-points, bands at 4 k-points): 23 s on 4 vCPUs (AMD EPYC).", "Our DFT code, r²SCAN DFPT Γ-point phonons, permittivity and Born charges with their ground state (26 atoms, 45 k-points, further k-points of its own for the field's response): 76 s on 16 vCPUs (AMD EPYC).", "pydefect, finite-size charge corrections, 15 runs: 2 to 3 s each on 4 vCPUs (AMD EPYC), summing to 39 s.", "Its runs, timed or not, include those on the perfect crystal, and the semilocal search for the defect's structures."]}}